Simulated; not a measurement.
{"formula": "Ti4MnPt5", "space_group": "Pmmm", "property": "relaxed structure and formation energy", "method": {"name": "r²SCAN", "program": "our DFT code", "known_error": "On magnetic metals in our tests, it missed measured formation enthalpies by 0.08 eV per atom and volumes by 2% on average. Its competing phases and elements may have used any of our builds. Put on one zero, their energies agreed within 0.13 meV per atom in nine of ten, but about one magnetic run in fifty ended in another state."}, "notes": ["A learned potential took the relaxation's first steps, and DFT finished it. No distortion of lower symmetry was looked for, except any that an order of spins or orbitals brings, so the crystal may be unstable against one.", "The values with spin–orbit coupling rest on a further run, with no atom moved and the spins started along c. All the others leave it out. In our tests on six compounds, our DFT code and VASP differed by 0.01 eV per atom on average in the coupling's effect on the formation energy.", "The hull is built from a list of measured and predicted phases of these elements, in the same method. Most of those were relaxed by a learned potential and then loosely by DFT, which in a few left the potential's cell as it was.", "In our tests the cohesive energies of 22 transition metals missed by 0.4 eV per atom on average, and a compound carries its elements' errors in proportion.", "The states at the Fermi level are averaged over about 0.1 eV.", "A label such as Ti1 counts that element's sites, in the structure's order.", "The formation energy is relative to ω-Ti (lower in r²SCAN than its usual form), antiferromagnetic δ-Mn (lower in r²SCAN than its usual form) and fcc Pt.", "Our list of phases has no other structure of this formula, so none was compared.", "r²SCAN can give a metal moments that are too large, or that the real one lacks, and can choose the wrong order."], "caution": "Some of these results are doubtful; see the notes after them.", "structure": {"cell": {"a": 2.828, "b": 3.83, "c": 14.079}, "sites": [["Ti", "2q", 0, 0, 0.1974], ["Ti", "2q", 0, 0, 0.3992], ["Mn", "1a", 0, 0, 0], ["Pt", "1h", 0.5, 0.5, 0.5], ["Pt", "2t", 0.5, 0.5, 0.0994], ["Pt", "2t", 0.5, 0.5, 0.2997]], "relaxed_in": "r²SCAN", "before_relaxation": {"source": "a calculated one from the Alexandria database", "space_group": "P4/mmm", "cell": {"a": 3.362, "c": 13.893}, "sites": [["Ti", "2g", 0, 0, 0.1931], ["Ti", "2g", 0, 0, 0.399], ["Mn", "1a", 0, 0, 0], ["Pt", "1d", 0.5, 0.5, 0.5], ["Pt", "2h", 0.5, 0.5, 0.1001], ["Pt", "2h", 0.5, 0.5, 0.3001]]}}, "values": {"formation_energy_eV_per_atom": -0.935, "energy_above_hull_meV_per_atom": 21, "cohesive_energy_eV_per_atom": 5.97, "band_gap_eV": 0.0, "states_at_fermi_level_per_eV_per_atom": 0.59, "unenhanced_sommerfeld_coefficient_mJ_per_K2_per_mol_of_atoms": 1.4, "density_g_per_cm3": 13.3, "volume_Å3_per_atom": 15.25, "magnetic_order": "ferrimagnetic", "kind_of_order_is_decided_in_this_method": false, "net_moment_μB_per_formula_unit": 1.3, "formation_energy_with_spin_orbit_eV_per_atom": -0.924, "band_gap_with_spin_orbit_eV": 0.0, "states_at_fermi_level_with_spin_orbit_per_eV_per_atom": 0.61, "dimensions_of_bonding": 3, "is_polar": false, "nearest_neighbours_Å": {"Ti–Pt": 2.75, "Mn–Pt": 2.76}, "neighbours": {"Ti1": "8 Pt (4 at 2.75 and 4 at 2.78 Å), 1 Mn at 2.78 Å and 3 Ti (2 at 2.83 and 1 at 2.84 Å) [cuboctahedron]", "Ti2": "8 Pt (4 at 2.76 and 4 at 2.77 Å) and 4 Ti (2 at 2.83 and 2 at 2.84 Å) [cuboctahedron]", "Mn": "8 Pt at 2.76 Å, 2 Ti at 2.78 Å and 2 Mn at 2.83 Å [cuboctahedron]", "Pt1": "8 Ti at 2.77 Å and 4 Pt (2 at 2.82 and 2 at 2.83 Å) [cuboctahedron]", "Pt2": "4 Ti at 2.75 Å, 4 Mn at 2.76 Å and 4 Pt (1 at 2.80, 1 at 2.82 and 2 at 2.83 Å) [cuboctahedron]", "Pt3": "8 Ti (4 at 2.76 and 4 at 2.78 Å) and 4 Pt (2 at 2.82 and 2 at 2.83 Å) [cuboctahedron]"}, "lowest_mixture_of_other_formulas": [{"formula": "TiPt", "space_group": "P2_1/m", "share_of_atoms": 0.8, "formation_energy_eV_per_atom": -1.005, "structure_is_by_analogy": true}, {"formula": "MnPt", "space_group": "P4/mmm", "share_of_atoms": 0.2, "formation_energy_eV_per_atom": -0.76, "structure_is_from": "the Materials Project"}], "energy_above_that_mixture_meV_per_atom": 21}, "repeats": [{"of": "relaxation and ground state", "report": ["VASP relaxed Ti₄MnPt₅ again in r²SCAN, from our DFT code's structure but with its own starting spins, with VASP's own PAW files and energies of the elements. Our DFT code's values are in brackets.", "It has space group Pmmm, with a = 2.830 Å (2.828 Å), b = 3.828 Å (3.830 Å), c = 14.082 Å (14.079 Å), and no atom shifted by more than 0.003 Å within the cell.", "Formation energy: −0.940 eV per atom (−0.935).", "Volume: 15.26 Å³ per atom (15.25).", "Gap: 0.00 eV (0.00).", "Net moment: 1.26 μB per formula unit (1.30).", "Largest site moment: 3.97 μB (3.97).", "Magnetism: ferrimagnetic, with a net moment of 1.26 μB per formula unit (μ₀M = 0.096 T). The moments within atomic spheres, whose radii are about 0.4 of each atom's shortest bond and so grow with it, are Ti1 −0.62, Ti2 −0.61, Mn 3.97, Pt2 0.14 μB.", "This is the lowest state found from eight collinear starts (three more did not converge). On the structure relaxed from parallel spins, rougher runs with fewer k-points give the states these energies in meV per Mn, by the share of Mn–Mn pairs that are opposed: parallel on Mn with Ti1 and Ti2 opposed, −77; half at 2.83 Å, none at 3.82 Å and half at 14.10 Å, −24; parallel, 0; all at 2.83 Å, none at 3.82 Å and all at 14.10 Å, +17.2. With each relaxed and with the full k-points, the best other state whose large spins aren't parallel (all at 2.83 Å, none at 3.82 Å and all at 14.10 Å) lies 46 meV per Mn higher. The list leaves out further states, from +46 up."], "run_times": {"this_calculation": ["The learned potential PET-OMat, finite-difference Hessian to precondition DFT's relaxation, 8 runs: from 11 s to 16 s (both of those: 20 atoms) on 4 vCPUs, summing to 1.7 min."]}}], "notes_on_the_results": {"notes": ["The crystal's relaxation began in space group P4/mmm with 10 atoms in the primitive cell, and didn't keep that symmetry.", "The magnetic order is undecided, since an order that lay near or below parallel spins in rougher runs has no final run on this structure."]}, "run_times": {"relaxation_and_ground_state": ["The learned potential PET-OMat, first guess at the structure, which DFT may not use (10 atoms): 9 s on 4 vCPUs (Intel Xeon).", "Our DFT code, r²SCAN single point, 2 runs (10 atoms, spin-polarised): 4.5 min (64 k-points) and 7.4 min (288 k-points, light settings) on 4 vCPUs (Intel Xeon).", "Our DFT code, r²SCAN relaxation, 5 runs (spin-polarised): from 16 s (10 atoms, 256 k-points, 6 steps) to 73 s (20 atoms, 128 k-points, 11 steps) on 16 vCPUs, summing to 2.9 min.", "Our DFT code, r²SCAN single point, 2 runs (10 atoms, spin-polarised, light settings): 19 s (432 k-points) and 22 s (288 k-points) on 4 vCPUs (Intel Xeon).", "Our DFT code, r²SCAN single point, 12 runs (spin-polarised): from 11 s (10 atoms, 576 k-points) to 63 s (40 atoms, 108 k-points, light settings) on 16 vCPUs, summing to 5.4 min.", "Our DFT code, r²SCAN single point with band energies (10 atoms, 594 k-points, bands at 280 k-points, spin-polarised): 22 s on 16 vCPUs (AMD EPYC).", "Our DFT code, r²SCAN single point with density of states (10 atoms, 126 k-points, 1,008-point k-mesh for the density of states, spin-polarised): 15 s on 16 vCPUs (AMD EPYC).", "Our DFT code, r²SCAN+SOC single point with density of states (10 atoms, 126 k-points, 1,008-point k-mesh for the density of states): 33 s on 16 vCPUs (AMD EPYC).", "Together these used 3.4 vCPU-hours."]}}